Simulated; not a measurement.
{"formula": "VSbTe4", "space_group": "C2/m", "property": "Bader charges", "method": {"name": "r²SCAN+rVV10, with Bader's analysis of the density", "program": "our DFT code", "known_error": "In our tests on over 100 crystals, our DFT code's and VASP's mean charges of an element differed by 0.01 e in the median, and by about 0.3 e at most, in perchlorates, where our DFT code's match a calculation with all the electrons."}, "notes": ["Sites are numbered by element in the order of the structure's list, and are given only where an element's atoms differ by 0.05 e or more.", "A Bader charge is not an oxidation state: in a salt it's usually smaller, and in an alloy it also counts how the atoms share the space.", "Our own script averages the atoms' charges, and gives any maximum of the density on a bond between two like atoms of a non-metal or metalloid to those atoms.", "Electrons between the atoms, as in an electride, count as an atom's unless the density has a maximum there.", "The values leave out spin–orbit coupling.", "The remaining notes are on the crystal's structure and ground state.", "r²SCAN+rVV10 can give a metal moments that are too large, or that the real one lacks, and can choose the wrong order."], "caution": "The crystal's structure or ground state is in some doubt; see the notes after the results.", "structure": {"cell": {"a": 13.264, "b": 3.783, "c": 7.26, "beta": 99.1}, "sites": [["V", "2a", 0, 0, 0], ["Sb", "2d", 0, 0.5, 0.5], ["Te", "4i", 0.1304, 0, 0.3342], ["Te", "4i", 0.3765, 0, 0.1233]], "relaxed_in": "r²SCAN+rVV10", "starting_structure": "a calculated one from the Alexandria database"}, "values": {"mean_charges_e": {"V": 1.16, "Sb": 0.59, "Te": -0.44}, "charges_of_unlike_sites_e": {"Te1": -0.38, "Te2": -0.49}, "mean_basin_volumes_Å3": {"V": 11.8, "Sb": 22.9, "Te": 36.3}}, "ground_state": {"method": "r²SCAN+rVV10", "program": "our DFT code", "energy_above_hull_meV_per_atom": 88, "magnetic_order": "ferromagnetic", "kind_of_order_is_decided_in_this_method": false}, "notes_on_the_results": {"notes": ["The remaining notes are on the crystal's structure and ground state.", "The magnetic order is undecided, since the lowest states are too close to rank with confidence."]}, "run_times": {"this_property": ["Our DFT code, r²SCAN+rVV10 single point with Bader charges (6 atoms, 540 k-points, spin-polarised): 44 s on 16 vCPUs (AMD EPYC)."]}}